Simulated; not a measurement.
{"formula": "Cs", "space_group": "Im-3m", "property": "the elastic constants, and the bulk, shear and Young's moduli", "method": {"name": "small strains, starting from the crystal as relaxed in r²SCAN", "program": "our DFT code", "run_in": "r²SCAN", "as_run": ["Our DFT code strained the relaxed crystal, in r²SCAN."], "in_general": "The cell is strained slightly along each independent direction, its atoms are relaxed, and the elastic constants are read from the stresses, in the ground state's own method and magnetic order. The moduli are Hill's means for a dense polycrystal at 0 K. They say how a perfect crystal gives at first, and nothing of when it yields or breaks. Our DFT code, VASP or ABINIT gives the forces and stresses, and our own scripts fit the constants to them. Outside our DFT code they also relax the atoms, and they correct VASP's stress for its cutoff."}, "notes": ["Our DFT code strained the relaxed crystal, in r²SCAN."], "caution": "Some of these results are doubtful; see the notes after them.", "structure": {"cell": {"a": 6.276}, "sites": [["Cs", "2a", 0, 0, 0]], "relaxed_in": "r²SCAN", "starting_structure": "a measured one from the Crystallography Open Database"}, "values": {"bulk_modulus_in_GPa": 2, "shear_modulus_in_GPa": 1, "Young's_modulus_in_GPa": 2}, "notes_on_the_results": {"notes": ["Elastic constants in GPa (atoms relaxed under strains of about 2%): C₁₁ = 2.2, C₁₂ = 1.7, C₄₄ = 1.2.", "A polycrystal, by Hill's mean: bulk modulus 1.8 GPa, shear modulus 0.7 GPa, Young's modulus 1.8 GPa, Poisson's ratio 0.34. The crystal is so anisotropic that the mean is only a rough guide, since Reuss's and Voigt's bounds put the shear modulus between 0.5 and 0.8 GPa."]}, "run_times": {"this_calculation": ["Our DFT code, r²SCAN relaxation in a fixed cell for the elastic constants, 2 runs (1 atom, 15×15×15 k-mesh, 1 step): 6 s each on 16 vCPUs (AMD EPYC)."]}}